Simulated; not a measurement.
{"material": "A free film of polar orthorhombic (Pca2₁) Hf0.5Zr0.5O2 with (111) faces, 5 layers of cations thick, in a 1×2 cell, at its crystal's own lattice, with 3 × (OH⁻ added on the polarisation's positive face and H⁺ added on its negative one) in the cell", "series": ["A free film of polar orthorhombic (Pca2₁) Hf0.5Zr0.5O2 with (111) faces, 5 layers of cations thick, in a 1×2 cell, at its crystal's own lattice. What changes is what cancels the polarisation's bound charge.", "A free film of a compound in the phase polar orthorhombic (Pca2₁) with (111) faces, 5 layers of cations thick, in a 1×2 cell, at its crystal's own lattice, with 3 × (OH⁻ added on the polarisation's positive face and H⁺ added on its negative one) in the cell. What changes is the compound.", "A free film of polar orthorhombic (Pca2₁) Hf0.5Zr0.5O2 with (111) faces, 5 layers of cations thick, in a 1×2 cell, at its crystal's own lattice, with n × (OH⁻ added on the polarisation's positive face and H⁺ added on its negative one) in the cell. What changes is the number n."], "method": "Plane-wave PAW DFT in VASP 6.6.1, with static nuclei and a 600 eV cutoff, on a neutral periodic film of Zr20Hf20O83H6 with 14 Å of vacuum and a dipole correction. It was cut from the crystal's r²SCAN+rVV10 structure (indexed on a cell of 5.248, 5.039 and 5.061 Å at 90.0°, 90.2° and 90.0°), with a face of 7.142 × 14.551 Å at 60.9°. Hf and Zr fill alternate planes, which cross the film. Energies are on a 1×1 k-mesh that is shifted off Γ. Levels are on a 2×1 one with Γ, which can miss a band's edge, and so are HSE06's energies, as differences from r²SCAN+rVV10's. One-shot HSE06 is HSE06's energy and levels on r²SCAN+rVV10's orbitals, without self-consistency. There is no vibrational energy, substrate or electrode. The learned potential PET-MAD, with an electrostatic term of ours, relaxed 977 arrangements of a face on 1 cut of the crystal, with the inside held, and then 48 whole films. It also relaxed 2 starts made from the forms that like films take at another thickness or strain, in a smaller cell or in a like compound, or from its own with Hf and Zr exchanged. With steps from PET-MAD, r²SCAN+rVV10 relaxed 4 structures, and this is the lowest that keeps the phase. The others ended +0.03, +0.04 and +0.08 eV from it. No larger cell was searched, and no other phase unless this film or a like one fell into it. Its cations were cut only as they can be in the face's smallest cell. Every atom was free, with no symmetry. The other functionals' values are single points on that structure and on its crystal's. By our own marks, a film keeps its phase if at most a twentieth of its middle layers' bonds break, as few are new, and as vectors they lie within 0.35 Å of the crystal's on average. A bond that moves by over 1.2 Å counts as broken.", "known_errors": ["We have no measured energy for this sort of ending.", "The crystals' ionisation energies in HSE06, one-shot or self-consistent, against 9 from photoemission on oxides and GaN: 7% off on average (our mark is 10%), and 3 are too large in size; the changes between them are 71% off (mark 50%), and 24 of 27 go the right way. This missed our marks.", "A search with twice the effort, from another seed, found a lower form, by over 0.02 J/m², in 3 of 34 films with an ending or moved ions that keep their phase. The largest gain was 0.09 J/m², or 8% of their mean surface energy.", "The records give the forms so found, but a film with no such start may have missed as much.", "With hydrogen on the faces, the levels depend on which of several nearly tied arrangements is lowest. In 33 of our first 94 watered films with several forms, those within 0.1 eV of each other differed by over 0.5 eV in the vacuum's step, and by up to 1.9 eV, or 30% of an ionisation energy.", "In PBEsol, Quantum ESPRESSO's energies for each area differ from VASP's by 1.1% on average, in 82 of our bare films.", "On average over the 306 of our bare Hf0.5Zr0.5O2 films that had both, one-shot HSE06 differs from self-consistent HSE06 by 0.2% in the energy for each area, +0.05 eV (+0.6%) in the ionisation energy and +0.13 eV (+2.4%) in the gap."], "doubts": ["Some of these results are doubtful; see the notes after them."], "thickness_at_the_crystal's_density_nm": 1.47, "r²SCAN+rVV10_phase": "Of the 106 bonds that its middle has as cut, it has broken 0, and it has made 0 new. As vectors they lie 0.13 Å from the crystal's. The coordination there is 6.7. So it keeps its phase.", "energies": {"about": "The film's energy over that of its crystal and the gases, for the area of its two faces, so it's their mean. The cell takes up 3 H2O, as free molecules at 0 K.", "excess_energy_J_per_m2": {"r²SCAN+rVV10": 1.109, "r²SCAN": 0.924, "PBEsol": 0.874, "LDA": 1.0, "one-shot HSE06": 0.892, "spread_as_percent_of_the_main_value": 21}, "the_compound's_usual_phase": "monoclinic (P2₁/c)", "the_film's_energy_over_that_phase's_crystal_and_the_gases_meV_per_cation": {"r²SCAN+rVV10": 352.9, "r²SCAN": 316.3, "PBEsol": 302.7, "LDA": 326.6, "one-shot HSE06": 318.8}, "its_own_crystal's_part_of_that_meV_per_cation": {"r²SCAN+rVV10": 38.7, "r²SCAN": 54.6, "PBEsol": 55.2, "LDA": 43.3, "one-shot HSE06": 66.1}, "energy_of_the_change_from_the_bare_film_eV": {"for": "each pair of charges", "r²SCAN+rVV10": -2.09, "r²SCAN": -1.851, "PBEsol": -1.8, "LDA": -2.23, "one-shot HSE06": -1.524, "methods_agree_on_the_sign": "yes"}}, "r²SCAN+rVV10_stress": {"about": "The film's stress beyond its crystal's, as the mean of its two faces. It's positive where a face would shrink, and x is along the cell's first axis.", "excess_stress_N_per_m": {"xx": 4.79, "yy": 3.2, "xy": -0.18}}, "r²SCAN+rVV10_polarisation": {"the_crystal's_bound_charge_by_formal_charges": "1.73 e on each face of the cell (31 μC/cm²), positive on the bottom", "opposite_charge_of_the_moved_ions_e": 3, "cations'_mean_shift_against_the_anions_along_x_y_and_the_normal_A": {"in_the_crystal": [0.204, -0.127, -0.16], "in_the_film's_middle": [0.234, -0.16, -0.24]}, "about_that_shift": "The film's is the crystal's, plus the mean change in each middle cation's offset from the centre of the 8 anions that are its nearest in the unstrained crystal. ", "that_shift_in_the_middle_along_the_crystal's_as_percent_of_it": 128}, "levels_eV": {"the_top's_vacuum_over_the_bottom's": {"r²SCAN+rVV10": -0.79, "r²SCAN": -0.79, "PBEsol": -0.72, "LDA": -0.72}, "about_the_edges": "Against the vacuum beside each face. The film's own edges are its last filled and first empty levels, wherever in the film they lie. The crystal's edges are those of the bulk, placed by the mean potential at the middle layers' cations, so they leave out surface states and confinement.", "the_film's_own_edges": {"r²SCAN+rVV10": {"top": {"ionisation_energy": 5.56, "electron_affinity": 1.65}, "bottom": {"ionisation_energy": 6.36, "electron_affinity": 2.44}, "gap": 3.91}, "one-shot HSE06": {"top": {"ionisation_energy": 6.3, "electron_affinity": 1.18}, "bottom": {"ionisation_energy": 7.09, "electron_affinity": 1.98}, "gap": 5.12}}, "the_crystal's_edges": {"r²SCAN+rVV10": {"top": {"ionisation_energy": 5.81, "electron_affinity": 1.26}, "bottom": {"ionisation_energy": 6.6, "electron_affinity": 2.05}, "gap": 4.55}, "one-shot HSE06": {"top": {"ionisation_energy": 6.56, "electron_affinity": 0.78}, "bottom": {"ionisation_energy": 7.35, "electron_affinity": 1.57}, "gap": 5.78}}, "change_in_the_crystal's_ionisation_energy_from_the_bare_film_as_the_faces'_mean": {"r²SCAN+rVV10": -1.1, "one-shot HSE06": -1.11, "methods_agree_on_the_sign": "yes"}}, "r²SCAN+rVV10_structure": {"about": "Coordinations are Hoppe's effective ones, with their weighted bond lengths. An anion's charge is Bader's, with its hydrogens'. A face's anions are those down to 1.2 Å under its outer layer of cations.", "space_group_within_0.05_A": "P1", "its_cut_leaves_two_like_faces": false, "the_crystal": {"coordination": 6.8, "bond_A": 2.139, "bader_charge_e": 2.67, "anions": ["8 O on 3 cations at 2.11 Å, -1.33 e", "8 O on 4 cations at 2.18 Å, -1.35 e"]}, "layers_of_cations_from_the_top": {"coordination": [5.9, 6.7, 6.7, 6.9, 5.8], "bond_A": [2.119, 2.138, 2.141, 2.159, 2.123], "bader_charge_e": [2.64, 2.67, 2.67, 2.67, 2.64]}, "spacings_between_them_A": [2.939, 2.938, 2.913, 2.919], "their_changes_from_the_crystal's_percent": [-0.3, -0.4, -1.2, -1.0], "each_face's_anions_and_any_foreign_ones_inside": {"top": ["1 O on 2 cations at 2.00 Å, -1.28 e", "8 O on 3 cations at 2.16 Å, -1.34 e", "4 O on 4 cations at 2.18 Å, -1.34 e", "3 OH on 2 cations at 2.22 Å, -0.71 e"], "bottom": ["1 O on 2 cations at 2.03 Å, -1.28 e", "7 O on 3 cations at 2.18 Å, -1.33 e", "4 O on 4 cations at 2.18 Å, -1.34 e", "3 OH on 2 cations at 2.20 Å, -0.70 e"]}, "cell_A": [[7.142, 0.0, 0.0], [7.083, 12.71, 0.0], [0.0, 0.0, 29.8]], "fractional_positions": {"H": "0.2910 0.1583 0.7658; 0.2307 0.6002 0.7641; 0.6745 0.5509 0.7542; 0.4486 0.8263 0.2443; 0.3756 0.4312 0.2441; 0.8280 0.2358 0.2342", "O": "0.2470 0.1340 0.7400; 0.2626 0.6344 0.7400; 0.7388 0.4911 0.7343; 0.7389 0.9885 0.7282; 0.3130 0.4350 0.7221; 0.3129 0.9308 0.7213; 0.8116 0.6614 0.7200; 0.7996 0.1692 0.7176; 0.1366 0.3265 0.7057; 0.1415 0.8218 0.7035; 0.6786 0.3480 0.6800; 0.6785 0.8408 0.6799; 0.1383 0.0893 0.6667; 0.5095 0.6348 0.6665; 0.1389 0.5871 0.6656; 0.5025 0.1398 0.6653; 0.9257 0.4757 0.6397; 0.9294 0.9771 0.6395; 0.3986 0.3322 0.6303; 0.4014 0.8274 0.6300; 0.9933 0.7701 0.6256; 0.9942 0.2714 0.6255; 0.4830 0.9958 0.6213; 0.4793 0.4966 0.6191; 0.8003 0.1715 0.6061; 0.8036 0.6692 0.6052; 0.3377 0.1828 0.5795; 0.3371 0.6820 0.5794; 0.8016 0.9275 0.5692; 0.8030 0.4274 0.5682; 0.1704 0.9776 0.5663; 0.1694 0.4771 0.5652; 0.5815 0.8171 0.5412; 0.5785 0.3170 0.5406; 0.0462 0.1783 0.5326; 0.0478 0.6781 0.5312; 0.6602 0.1115 0.5288; 0.6589 0.6112 0.5282; 0.1400 0.8384 0.5215; 0.1424 0.3381 0.5202; 0.4569 0.0137 0.5112; 0.4565 0.5132 0.5095; 0.9975 0.0251 0.4799; 0.0016 0.5261 0.4796; 0.4577 0.7682 0.4704; 0.4618 0.2664 0.4678; 0.8063 0.3251 0.4668; 0.8052 0.8252 0.4665; 0.2246 0.1587 0.4442; 0.2314 0.6613 0.4421; 0.6806 0.0312 0.4391; 0.6818 0.5348 0.4382; 0.3263 0.9550 0.4320; 0.3335 0.4534 0.4295; 0.7959 0.6828 0.4211; 0.7998 0.1819 0.4210; 0.0921 0.8608 0.4202; 0.0877 0.3641 0.4200; 0.6575 0.3780 0.3788; 0.6399 0.8656 0.3770; 0.4252 0.1787 0.3703; 0.1126 0.1128 0.3702; 0.1160 0.6140 0.3699; 0.4421 0.6837 0.3650; 0.8042 0.0084 0.3561; 0.8136 0.5259 0.3536; 0.2422 0.9064 0.3524; 0.2501 0.4034 0.3500; 0.9965 0.2964 0.3321; 0.9827 0.7980 0.3321; 0.6675 0.2359 0.3291; 0.4436 0.0299 0.3196; 0.4510 0.5279 0.3194; 0.7537 0.7147 0.2978; 0.9769 0.0578 0.2857; 0.3303 0.2109 0.2790; 0.3087 0.7122 0.2765; 0.7996 0.4613 0.2739; 0.0877 0.5316 0.2722; 0.7946 0.9412 0.2710; 0.3939 0.8842 0.2652; 0.4458 0.3660 0.2609; 0.8959 0.2569 0.2567", "Hf": "0.9870 0.9996 0.7021; 0.9997 0.4988 0.7003; 0.9939 0.2342 0.6939; 0.9927 0.7350 0.6938; 0.6689 0.8369 0.6021; 0.6714 0.3358 0.6008; 0.6551 0.0807 0.5997; 0.6551 0.5807 0.5987; 0.3324 0.6752 0.5036; 0.3339 0.1759 0.5034; 0.3174 0.9229 0.5009; 0.3214 0.4198 0.4981; 0.9922 0.0178 0.4052; 0.9982 0.5172 0.4048; 0.9765 0.2660 0.4030; 0.9676 0.7665 0.4030; 0.6368 0.1130 0.3074; 0.6558 0.8737 0.3067; 0.6746 0.3700 0.3056; 0.6307 0.6112 0.3030", "Zr": "0.4801 0.0084 0.6950; 0.4725 0.7744 0.6938; 0.4775 0.2728 0.6931; 0.4687 0.5095 0.6904; 0.1494 0.1072 0.5957; 0.1460 0.6069 0.5936; 0.1350 0.8519 0.5920; 0.1372 0.3511 0.5908; 0.8077 0.9496 0.4973; 0.8099 0.4495 0.4957; 0.7937 0.6927 0.4929; 0.7950 0.1926 0.4928; 0.4456 0.7985 0.4018; 0.4701 0.2962 0.3957; 0.4560 0.0397 0.3953; 0.4620 0.5415 0.3941; 0.1279 0.1456 0.3029; 0.1298 0.6398 0.3025; 0.1036 0.8914 0.2979; 0.1390 0.3831 0.2930"}}, "notes_on_the_results": {"doubts": ["By formal charges, the crystal's polarisation and any moved ions leave over 11 μC/cm² on each face. So its energy and stress include those of the field and the changed polarisation throughout it, and aren't its faces' own."]}, "run_times": ["a crystal's r²SCAN+rVV10 relaxation in VASP, with steps from PET-MAD, 5 runs (12 to 24 atoms): 246 to 776 s each on 16 vCPUs (AMD EPYC, Intel Xeon).", "a search of the faces with the learned potential PET-MAD, 5 runs (60 to 129 atoms): 336 to 1,355 s each on 16 vCPUs (AMD EPYC, Intel Xeon).", "a film's r²SCAN+rVV10 relaxation in VASP, with steps from PET-MAD, 5 runs (129 atoms): 811 to 2,383 s each on 32 vCPUs (AMD EPYC, Intel Xeon).", "relaxations with the learned potential PET-MAD, 3 runs (60 to 129 atoms): 99 to 122 s each on 8 vCPUs (Intel Xeon).", "a film's single points in VASP, in r²SCAN+rVV10, r²SCAN, PBEsol and the LDA, with Bader's charges by critic2 (129 atoms): 2,330 s on 32 vCPUs (AMD EPYC).", "a film's one-shot HSE06 single point in VASP, after one in r²SCAN+rVV10 (129 atoms): 4,155 s on 32 vCPUs (Intel Xeon).", "a crystal's single points in VASP, in r²SCAN+rVV10, r²SCAN, PBEsol and the LDA, with Bader's charges by critic2, 2 runs (12 to 24 atoms): 248 to 515 s each on 8 vCPUs (AMD EPYC).", "a crystal's one-shot HSE06 single point in VASP, after one in r²SCAN+rVV10 (24 atoms): 359 s on 16 vCPUs (AMD EPYC).", "a crystal's single points in VASP, in r²SCAN+rVV10, r²SCAN, PBEsol and the LDA, with Bader's charges by critic2, 2 runs (12 atoms): 169 to 322 s each on 16 vCPUs (AMD EPYC).", "a crystal's one-shot HSE06 single point in VASP, after one in r²SCAN+rVV10, 3 runs (12 atoms): 174 to 248 s each on 8 vCPUs (AMD EPYC).", "a film's r²SCAN+rVV10 relaxation in VASP, with steps from PET-MAD, 3 runs (60 atoms): 711 to 950 s each on 16 vCPUs (AMD EPYC).", "a film's single points in VASP, in r²SCAN+rVV10, r²SCAN, PBEsol and the LDA, with Bader's charges by critic2 (60 atoms): 1,193 s on 16 vCPUs (AMD EPYC).", "a film's one-shot HSE06 single point in VASP, after one in r²SCAN+rVV10 (60 atoms): 1,183 s on 16 vCPUs (Intel Xeon).", "a molecule's r²SCAN+rVV10 relaxation in VASP, and its single points in the other functionals (3 atoms): 457 s on 16 vCPUs (AMD EPYC)."]}